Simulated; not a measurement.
{"formula": "Ca3Ni2Pd7", "space_group": "R-3m", "property": "relaxed structure and formation energy", "method": {"name": "r²SCAN", "program": "dft", "known_error": "On magnetic metals in our tests, it missed measured formation enthalpies by 0.08 eV per atom and volumes by 2% on average. Its competing phases and elements may have used any of our builds. Put on one zero, their energies agreed within 0.13 meV per atom in nine of ten, but about one magnetic run in fifty ended in another state."}, "notes": ["A learned potential took the relaxation's first steps, and DFT finished it. No distortion of lower symmetry was looked for, except any that an order of spins or orbitals brings, so the crystal may be unstable against one.", "The hull is built from a list of measured and predicted phases of these elements, in the same method. Most of those were relaxed by a learned potential and then loosely by DFT, which in a few left the potential's cell as it was.", "In our tests the cohesive energies of 22 transition metals missed by 0.4 eV per atom on average, and a compound carries its elements' errors in proportion.", "The states at the Fermi level are averaged over about 0.1 eV.", "A label such as Ca1 counts that element's sites, in the structure's order.", "Our list of phases has no other structure of this formula, so none was compared.", "r²SCAN can give a metal moments that are too large, or that the real one lacks, and can choose the wrong order."], "caution": "Some of these results are doubtful; see the notes after them.", "structure": {"cell": {"a": 5.365, "c": 25.41}, "sites": [["Ca", "3a", 0, 0, 0], ["Ca", "6c", 0, 0, 0.1395], ["Ni", "6c", 0, 0, 0.333], ["Pd", "3b", 0, 0, 0.5], ["Pd", "18h", 0.1659, 0.8341, 0.2544]], "relaxed_in": "r²SCAN", "before_relaxation": {"source": "a calculated one from the Open Quantum Materials Database", "space_group": "R-3m", "cell": {"a": 5.403, "c": 25.769}, "sites": [["Ca", "3a", 0, 0, 0], ["Ca", "6c", 0, 0, 0.1402], ["Ni", "6c", 0, 0, 0.3333], ["Pd", "3b", 0, 0, 0.5], ["Pd", "18h", 0.1655, 0.8345, 0.2538]]}}, "values": {"formation_energy_eV_per_atom": -0.485, "energy_above_hull_meV_per_atom": 64, "cohesive_energy_eV_per_atom": 4.17, "band_gap_eV": 0.0, "states_at_fermi_level_per_eV_per_atom": 0.53, "unenhanced_sommerfeld_coefficient_mJ_per_K2_per_mol_of_atoms": 1.24, "density_g_per_cm3": 7.73, "volume_Å3_per_atom": 17.6, "magnetic_order": "antiferromagnetic", "kind_of_order_is_decided_in_this_method": false, "net_moment_μB_per_formula_unit": 0.0, "dimensions_of_bonding": 3, "is_polar": false, "nearest_neighbours_Å": {"Ni–Pd": 2.52, "Pd–Pd": 2.67, "Ca–Pd": 3.09, "Ca–Ni": 3.1}, "neighbours": {"Ca1": "6 Ni at 3.10 Å, 12 Pd at 3.35 Å and 2 Ca at 3.54 Å", "Ca2": "12 Pd (6 at 3.09, 3 at 3.17 and 3 at 3.30 Å) and 4 Ca (3 at 3.39 and 1 at 3.54 Å)", "Ni": "6 Pd (3 at 2.52 and 3 at 2.54 Å), 3 Ca at 3.10 Å and 3 Ni at 3.10 Å", "Pd1": "6 Pd at 2.72 Å and 6 Ca at 3.17 Å [icosahedron]", "Pd2": "2 Ni at 2.52 and 2.54 Å, 5 Pd (2 at 2.67, 2 at 2.70 and 1 at 2.72 Å) and 5 Ca (2 at 3.09, 1 at 3.30 and 2 at 3.35 Å) [icosahedron]"}, "lowest_mixture_of_other_formulas": [{"formula": "CaPd2", "space_group": "Fd-3m", "share_of_atoms": 0.5, "formation_energy_eV_per_atom": -0.716, "structure_is_from": "the Materials Project"}, {"formula": "CaPd3", "space_group": "R-3m", "share_of_atoms": 0.333, "formation_energy_eV_per_atom": -0.571, "structure_is_by_analogy": true}, {"formula": "Ni", "share_of_atoms": 0.167}], "energy_above_that_mixture_meV_per_atom": 64}, "notes_on_the_results": {"notes": ["The formation energy is relative to fcc Ca, ferromagnetic fcc Ni and fcc Pd (ferromagnetic in r²SCAN, unlike the real metal; the moments lower that metal by about 10 meV per Pd atom).", "The magnetic order is undecided, since the lowest states are too close to rank with confidence."]}, "run_times": {"relaxation_and_ground_state": ["The learned potential PET-OMat, first guess at the structure, which DFT may not use (12 atoms): 8 s on 4 vCPUs (AMD EPYC).", "r²SCAN single point, 5 runs (12 atoms): from 27 s (256 k-points, spin-polarised, light settings) to 34 s (242 k-points, spin-polarised, light settings) on 4 vCPUs (Intel Xeon), summing to 2.6 min.", "r²SCAN single point, 10 runs (spin-polarised): from 18 s (12 atoms, 500 k-points) to 3.1 min (48 atoms, 64 k-points, light settings) on 16 vCPUs (Intel Xeon), summing to 9.6 min.", "r²SCAN relaxation (12 atoms, 196 k-points, spin-polarised, 4 steps): 24 s on 16 vCPUs (Intel Xeon).", "r²SCAN single point with band energies (24 atoms, 256 k-points, bands at 88 k-points, spin-polarised): 2.6 min on 16 vCPUs (Intel Xeon).", "Together these used 3.6 vCPU-hours."]}}